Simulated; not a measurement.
{"formula": "Pb2Sn3S8", "space_group": "C2/m", "property": "band gap", "method": {"name": "HSE06, without phonons or spin–orbit coupling, but for the values that name the coupling", "program": "dft", "known_error": "In our tests on 150 semiconductors to which it gave 1 to 4 eV, HSE06 missed the measured gap by 0.3 eV on average, and was up to about 1 eV too narrow in ionic ones."}, "notes": ["HSE06's band edges were sought on its k-mesh, at points where the ground state's bands lie at or near their edges, and where its own levels pointed to a narrower gap. So a place that symmetry doesn't fix is usually taken from those bands, and is only rough.", "The change that spin–orbit coupling makes to the gap is from HSE06 made self-consistent with it.", "Coordinates of k are in the reciprocal axes of the conventional cell."], "values": {"band_gap_eV": 1.21, "gap_type": "indirect", "valence_top_at": "near k = (0, 0.57, 0)", "conduction_bottom_at": "zone-boundary point k = (1, 0, −0.5)", "least_direct_gap_eV": 1.81, "least_direct_gap_at": "near k = (0.66, 0, −0.44)", "band_gap_with_spin_orbit_eV": 1.17, "least_direct_gap_with_spin_orbit_eV": 1.76}, "structure": {"cell": {"a": 14.25, "b": 7.483, "c": 6.548, "beta": 108.61}, "sites": [["Pb", "4i", 0.2736, 0, 0.8398], ["Sn", "2a", 0, 0, 0], ["Sn", "4h", 0, 0.2589, 0.5], ["S", "4i", 0.1045, 0, 0.4038], ["S", "4i", 0.3824, 0, 0.5334], ["S", "8j", 0.1062, 0.2325, 0.8964]], "relaxed_in": "r²SCAN+rVV10", "starting_structure": "a calculated one from the Alexandria database"}, "ground_state": {"method": "r²SCAN+rVV10", "program": "dft", "energy_above_hull_meV_per_atom": 70, "band_gap_eV": 0.73, "band_gap_with_spin_orbit_eV": 0.71, "magnetic_order": "none"}, "run_times": {"this_property": ["HSE06 single point with band energies, 2 runs (13 atoms): 9 s (16 k-points, bands at 3 k-points) and 18 s (48 k-points, bands at 5 k-points) on 16 vCPUs (AMD EPYC).", "HSE06+SOC single point with band energies (13 atoms, 16 k-points, bands at 3 k-points): 54 s on 16 vCPUs (AMD EPYC).", "Together these used 22 vCPU-minutes."]}}